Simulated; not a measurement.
{"formula": "V4Mo3Fe", "space_group": "P4/mmm", "property": "orbital make-up of the electronic states", "method": {"name": "r²SCAN, with Löwdin's projections of the states", "program": "our DFT code", "known_error": "In our tests on 61 crystals, our DFT code and VASP agreed within 0.05 eV on a centre and 1 point on a share nine times in ten, but another choice of orbitals often changes a share by 10 to 60% of itself, and typically moves a centre by 0.1 eV, or by 0.3 for an early metal's d and 0.7 for a metal's p."}, "notes": ["Our DFT code projects the states on free atoms' orbitals, made orthogonal by Löwdin's method, and our own script averages over energy, so counts and shares are approximate.", "A shell's centre is the mean energy of the middle 80% of its filled states, over all its element's atoms, and its marks are the means around their 10% and 90% points. Its count includes its share of the bonds, so a formally empty shell has one too.", "Energies are from the Fermi level, and states are counted down to −12 eV, or −17 for V 3d and Mo 4d. A shell may have gaps between its marks, so its centre is a mean and needn't be a level. Weight in a distant band can pull a mark far out, and the centre too.", "Densities of states are of both spins, and are converged to about 5%, except beside narrow peaks and in dips. Those at the Fermi level are averaged over about 0.1 eV, so beside a steep edge they take in its tail.", "The rest of the states lies in shells that aren't named, such as most elements' outer s, or in no orbital, as between the atoms. Most metals' empty p shells aren't projected on, so their neighbours' counts and shares take in part of that weight.", "The remaining notes are on the crystal's structure and ground state.", "r²SCAN puts the magnetic metals Cr, Fe and Co too low in energy beside many of their compounds, so one that has been made can seem unstable, most of all where that element is among its competing phases.", "r²SCAN can give a metal moments that are too large, or that the real one lacks, and can choose the wrong order."], "caution": "The crystal's structure or ground state is in some doubt; see the notes after the results.", "values": {"filled_shells": {"V 3d": {"electrons_per_atom": 3.9, "centre_eV": -1.83, "lower_mark_eV": -3.7, "upper_mark_eV": -0.5}, "Mo 4d": {"electrons_per_atom": 5.4, "centre_eV": -2.28, "lower_mark_eV": -3.9, "upper_mark_eV": -0.7}, "Fe 3d": {"electrons_per_atom": 6.7, "centre_eV": -2.82, "lower_mark_eV": -4.2, "upper_mark_eV": -1.0}}, "states_at_the_fermi_level_per_eV_per_atom": 0.59, "mean_states_per_eV_per_atom_in_ranges_from_the_fermi_level": {"−1.5 to 0 eV": 1.2, "−0.3 to 0 eV": 0.64, "0 to 0.3 eV": 0.57, "0 to 1.5 eV": 0.87}, "shares_at_the_fermi_level_percent": {"V 3d": 46, "Mo 4d": 27, "Fe 3d": 8, "the rest": 19}, "states_at_the_fermi_level_per_eV_per_atom_of_its_element": {"V 3d": 0.54, "Mo 4d": 0.42, "Fe 3d": 0.36}}, "structure": {"cell": {"a": 3.042, "c": 12.054}, "sites": [["V", "2g", 0, 0, 0.1278], ["V", "2g", 0, 0, 0.3798], ["Mo", "1c", 0.5, 0.5, 0], ["Mo", "2h", 0.5, 0.5, 0.2552], ["Fe", "1d", 0.5, 0.5, 0.5]], "relaxed_in": "r²SCAN", "starting_structure": "a calculated one from the Alexandria database"}, "ground_state": {"method": "r²SCAN", "program": "our DFT code", "energy_above_hull_meV_per_atom": 23, "magnetic_order": "antiferromagnetic", "kind_of_order_is_decided_in_this_method": false}, "notes_on_the_results": {"notes": ["Within 1.5 eV of the Fermi level the density of states, per eV and atom and averaged over about 0.1 eV, is highest (1.63) at −0.90 eV. Within 1.5 eV of the Fermi level it is lowest (0.54) at +0.25 eV.", "The remaining notes are on the crystal's structure and ground state.", "The magnetic order is undecided, since the lowest states are too close to rank with confidence."]}, "run_times": {"this_property": ["Our DFT code, r²SCAN single point with density of states (16 atoms, 432 k-points, 1,452-point k-mesh for the density of states, spin-polarised): 89 s on 16 vCPUs (AMD EPYC)."]}}